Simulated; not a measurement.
{"material": "amorphous SiO₂/largely crystalline HfO₂ with an oxide layer of 50% Ca and 50% Zr", "family": "dipole layers between amorphous silica and largely crystalline hafnia", "design": {"dopant": "Zr", "codopant": "Ca", "share": 50}, "added_cations_1e14_per_cm2": {"Ca": 3.63, "Zr": 3.63}, "method": "Learned potentials made this structure. NEP89 quenched the two films, and PET-MAD relaxed them, and then, with every mass set to 25 u, melted the middle of the stack at 5000 K, held it at 3200 K for 4.5 ps, cooled it to 1400 K in 9 ps and then to 100 K, and relaxed it. r²SCAN at 500 eV (PAW, Γ point, dipole correction) then relaxed it for up to 12 steps, towards 0.12 eV/Å. Atoms tagged 0 stayed where the potentials put them, and those tagged 2 moved as one body. The undoped stacks' and crystalline oxides' values were calculated beforehand in the DFT code, with the same PAW files. A threshold shift is the vacuum step of a blank, which is the same stack with a layer of HfO₂, less this stack's.", "check_against_measurements": "This method missed its check: for six elements, differences between mean shifts were 0.32 V off, where 0.25 was allowed and predicting no change gives 0.44. That supports a large change's direction, and not its size. The other quantities are unchecked. No measured shift was compared for Ca. No measured shift was compared for Zr.", "limits": "There is no silicon channel, gate metal or fixed charge, and the layer was put at the interface by hand. The potentials have no explicit long-range electrostatics. PET-MAD's energies favour large dipoles more than r²SCAN's do, so it probably exaggerates differences between layers. The slab's free faces can set its gap. The melt's height is fixed by an assumed volume for each oxide, which the added thickness mostly repeats.", "note": "This is one small glass. Its step scatters from glass to glass by 0.6 to 1.2 V, depending on the layer, so only the mean of many is a prediction. A state's shares are as the DFT code divides it among the atoms, and another division would give other shares.", "zero_of_the_shifts": "The blank only adds HfO₂ to HfO₂, which should shift nothing, yet its vacuum step lies 0.26 ± 0.05 V from that of the stack with no layer, for an unknown cause. So the zero of these shifts is unsure by about that much, and those from the blank were mostly more negative than the measured ones.", "threshold_shift_of_all_cells_V": {"mean": -0.482, "standard_error": 0.075, "cells": 127, "mean_from_the_stack_with_no_layer": -0.213}, "r2SCAN": {"vacuum_step_hafnia_less_silica_eV": -1.831, "slab_gap_eV": 4.088, "highest_filled_state_shares": {"O": 0.93, "Si": 0.0, "Hf": 0.01, "Ca": 0.02, "Zr": 0.03}, "lowest_empty_state_shares": {"O": 0.4, "Si": 0.0, "Hf": 0.59, "Ca": 0.0, "Zr": 0.0}, "threshold_shift_V": -0.024, "largest_force_left_eV_per_angstrom": 0.093, "dopants": {"Ca": {"effective_coordination_number": 4.53, "oxygen_bond_angstrom": 2.334, "share_of_its_oxygens_on_Si": 0.28, "share_of_its_oxygens_on_Hf": 0.56}, "Zr": {"effective_coordination_number": 5.25, "oxygen_bond_angstrom": 2.091, "share_of_its_oxygens_on_Si": 0.4, "share_of_its_oxygens_on_Hf": 0.5}}, "Si_O_Si_bridges": 42, "oxygens_on_one_Si": 12, "O_O_bonds": 0}, "structure_from_the_learned_potentials": {"cell_angstrom": [10.5, 10.5, 29.0], "elements": "O O O O O O O O O O Si O O Si O Si O Si Si Si O O Si O Si Si O O O O O O O O O Si Si Si Si O O O O Si Si Si Si O O O O O O Si O Si Si Si O Si Si O O O Si O O O O O O O Hf O O Hf O O O Hf Hf O Hf O Hf Hf Hf Hf O Hf O O Hf O O O Hf Hf Hf O O O O O O O O O O O O Hf Hf O Hf Hf O O O Hf O O Hf O O O O O Hf O O O O O O Hf O O Hf O O O O Hf O Ca Ca Zr O Zr Ca O Ca O O O O Zr O Zr O O O O", "tags": "00000010100110011001011100111000000101111111001101010010101110101011111111121122221111221121212211222221111222121122121111112121212212212211222211111111111111111111", "positions_angstrom": [[5.554, 1.892, 6.25], [6.562, 4.452, 5.741], [10.26, 9.547, 7.687], [0.335, 1.472, 8.806], [4.855, 10.169, 7.614], [3.696, 0.195, 5.273], [8.791, 4.898, 12.22], [0.95, 10.071, 5.36], [1.818, 8.152, 12.195], [6.982, 8.707, 7.715], [5.445, 3.518, 6.544], [5.234, 8.363, 16.406], [4.666, 1.38, 11.34], [2.313, 3.588, 6.177], [0.058, 5.784, 7.953], [3.457, 7.355, 9.67], [6.174, 7.241, 11.777], [0.138, 5.9, 6.338], [1.889, 1.726, 8.409], [5.606, 8.189, 12.924], [4.656, 7.613, 8.519], [1.982, 6.741, 9.286], [2.615, 7.45, 13.457], [8.229, 4.161, 9.766], [2.177, 0.62, 5.734], [10.296, 10.442, 9.016], [7.994, 5.598, 14.757], [2.363, 0.233, 11.903], [7.135, 0.874, 11.47], [8.821, 9.131, 5.656], [3.919, 3.954, 6.086], [5.776, 3.847, 8.134], [0.394, 7.495, 5.988], [2.238, 0.575, 7.342], [6.264, 9.827, 5.474], [5.717, 0.156, 11.227], [7.304, 8.705, 6.102], [3.053, 1.612, 11.341], [0.555, 5.977, 9.455], [8.19, 3.043, 14.102], [8.892, 0.03, 9.807], [6.082, 5.487, 10.02], [3.202, 8.88, 10.175], [5.365, 5.856, 11.397], [7.601, 5.665, 6.184], [6.919, 4.729, 8.938], [8.622, 0.221, 11.401], [5.37, 9.719, 12.512], [7.612, 5.646, 7.806], [3.897, 6.371, 10.865], [9.173, 5.46, 5.737], [9.625, 1.273, 12.147], [2.057, 3.175, 7.725], [10.387, 9.056, 6.144], [0.743, 9.654, 10.119], [5.102, 0.3, 6.13], [0.787, 8.891, 15.117], [5.566, 8.991, 8.48], [0.39, 4.544, 10.319], [1.97, 9.366, 11.121], [8.801, 4.539, 13.809], [7.103, 7.134, 5.647], [10.364, 4.515, 14.284], [1.957, 2.213, 5.311], [9.305, 4.976, 10.697], [1.336, 4.87, 5.827], [5.807, 9.693, 9.927], [6.563, 6.753, 17.985], [5.332, 4.776, 12.535], [9.692, 6.544, 10.24], [2.741, 1.732, 9.76], [8.617, 9.348, 12.282], [8.645, 8.885, 14.204], [10.156, 1.85, 18.067], [8.332, 6.993, 19.995], [1.346, 7.275, 22.194], [1.418, 9.9, 19.733], [8.336, 4.429, 19.862], [8.345, 5.91, 23.67], [10.096, 4.61, 23.299], [4.848, 2.026, 22.197], [4.848, 5.907, 23.666], [10.061, 5.69, 19.598], [3.209, 9.688, 17.949], [1.278, 3.19, 18.386], [8.293, 8.099, 18.25], [6.594, 9.859, 23.296], [6.598, 4.614, 23.297], [10.008, 4.36, 17.873], [6.448, 0.556, 19.626], [6.594, 8.386, 21.904], [2.673, 4.53, 17.731], [1.345, 2.024, 22.198], [1.28, 7.066, 20.058], [1.344, 8.715, 23.719], [8.344, 0.657, 23.674], [4.778, 8.355, 18.401], [10.236, 0.605, 19.654], [10.094, 9.861, 23.297], [3.097, 3.136, 21.913], [10.096, 3.136, 21.911], [8.343, 8.716, 23.716], [4.849, 3.466, 23.723], [3.033, 7.173, 18.149], [9.423, 9.548, 18.884], [4.863, 6.961, 20.021], [6.71, 4.038, 17.921], [4.842, 0.657, 23.669], [10.096, 8.386, 21.907], [3.096, 8.388, 21.907], [0.934, 2.145, 14.711], [8.345, 7.274, 22.192], [3.033, 5.678, 19.516], [6.71, 9.386, 18.419], [4.845, 7.275, 22.192], [3.097, 4.61, 23.299], [1.413, 1.899, 20.055], [1.346, 5.906, 23.667], [10.27, 7.691, 14.695], [6.486, 5.423, 19.527], [10.186, 7.06, 18.042], [1.274, 4.536, 19.87], [1.434, 8.424, 18.393], [2.186, 5.928, 13.681], [8.347, 3.467, 23.724], [8.365, 1.647, 20.093], [10.093, 5.858, 21.711], [2.845, 1.925, 17.891], [8.346, 2.024, 22.199], [4.879, 1.788, 19.998], [1.345, 3.464, 23.727], [3.088, 0.608, 21.712], [4.683, 4.513, 19.263], [3.096, 5.859, 21.713], [10.091, 0.608, 21.714], [3.174, 0.584, 19.491], [4.845, 8.715, 23.72], [6.593, 0.609, 21.713], [8.349, 2.988, 18.412], [7.108, 1.436, 17.948], [1.343, 0.656, 23.671], [6.597, 5.859, 21.709], [6.598, 3.137, 21.91], [3.094, 9.862, 23.297], [6.687, 8.145, 14.142], [6.408, 0.102, 16.269], [5.677, 3.483, 14.175], [6.361, 6.812, 15.835], [4.778, 9.803, 19.865], [4.574, 3.656, 17.15], [9.954, 5.942, 16.049], [5.069, 1.969, 16.086], [2.818, 1.206, 15.756], [8.141, 7.965, 16.239], [2.61, 2.83, 12.287], [2.289, 8.504, 14.69], [3.237, 3.471, 15.178], [1.899, 3.896, 13.859], [4.237, 7.549, 13.472], [9.658, 1.492, 14.101], [0.059, 10.079, 14.292], [5.296, 5.089, 15.913], [0.802, 9.248, 16.676], [8.17, 0.205, 14.879]]}, "structure_after_r2SCAN": {"cell_angstrom": [10.5, 10.5, 29.0], "elements": "O O O O O O O O O O Si O O Si O Si O Si Si Si O O Si O Si Si O O O O O O O O O Si Si Si Si O O O O Si Si Si Si O O O O O O Si O Si Si Si O Si Si O O O Si O O O O O O O Hf O O Hf O O O Hf Hf O Hf O Hf Hf Hf Hf O Hf O O Hf O O O Hf Hf Hf O O O O O O O O O O O O Hf Hf O Hf Hf O O O Hf O O Hf O O O O O Hf O O O O O O Hf O O Hf O O O O Hf O Ca Ca Zr O Zr Ca O Ca O O O O Zr O Zr O O O O", "tags": "00000010100110011001011100111000000101111111001101010010101110101011111111121122221111221121212211222221111222121122121111112121212212212211222211111111111111111111", "positions_angstrom": [[5.554, 1.892, 6.25], [6.562, 4.452, 5.741], [10.26, 9.547, 7.687], [0.335, 1.472, 8.806], [4.855, 10.169, 7.614], [3.696, 0.195, 5.273], [8.832, 4.868, 12.208], [0.95, 10.071, 5.36], [1.832, 8.169, 12.16], [6.982, 8.707, 7.715], [5.445, 3.518, 6.544], [5.305, 8.564, 16.295], [4.677, 1.423, 11.301], [2.313, 3.588, 6.177], [0.058, 5.784, 7.953], [3.443, 7.373, 9.65], [6.159, 7.357, 11.643], [0.138, 5.9, 6.338], [1.889, 1.726, 8.409], [5.645, 8.264, 12.844], [4.656, 7.613, 8.519], [1.963, 6.762, 9.29], [2.667, 7.478, 13.395], [8.222, 4.149, 9.766], [2.177, 0.62, 5.734], [10.296, 10.442, 9.016], [7.985, 5.602, 14.726], [2.392, 0.25, 11.891], [7.142, 0.964, 11.409], [8.821, 9.131, 5.656], [3.919, 3.954, 6.086], [5.776, 3.847, 8.134], [0.394, 7.495, 5.988], [2.238, 0.575, 7.342], [6.264, 9.827, 5.474], [5.737, 0.216, 11.186], [7.304, 8.705, 6.102], [3.067, 1.635, 11.327], [0.549, 5.981, 9.451], [8.261, 3.061, 14.104], [8.868, 0.047, 9.749], [6.085, 5.511, 10.0], [3.201, 8.903, 10.147], [5.377, 5.936, 11.357], [7.601, 5.665, 6.184], [6.919, 4.729, 8.938], [8.612, 0.277, 11.333], [5.424, 9.815, 12.514], [7.612, 5.646, 7.806], [3.884, 6.389, 10.846], [9.173, 5.46, 5.737], [9.638, 1.322, 12.056], [2.057, 3.175, 7.725], [10.387, 9.056, 6.144], [0.727, 9.667, 10.132], [5.102, 0.3, 6.13], [0.848, 8.967, 14.982], [5.566, 8.991, 8.48], [0.395, 4.538, 10.296], [1.979, 9.394, 11.1], [8.846, 4.563, 13.802], [7.103, 7.134, 5.647], [10.401, 4.599, 14.294], [1.957, 2.213, 5.311], [9.314, 4.964, 10.675], [1.336, 4.87, 5.827], [5.815, 9.712, 9.92], [6.603, 6.955, 17.895], [5.39, 4.915, 12.545], [9.684, 6.537, 10.236], [2.74, 1.743, 9.754], [8.587, 9.407, 12.21], [8.696, 8.932, 14.119], [10.213, 2.082, 17.968], [8.385, 7.256, 19.891], [1.392, 7.531, 22.087], [1.478, 10.157, 19.606], [8.372, 4.676, 19.779], [8.391, 6.166, 23.562], [10.142, 4.866, 23.191], [4.894, 2.282, 22.09], [4.894, 6.163, 23.559], [10.098, 5.931, 19.51], [3.266, 9.985, 17.793], [1.317, 3.445, 18.312], [8.341, 8.314, 18.129], [6.64, 10.115, 23.189], [6.644, 4.87, 23.19], [10.043, 4.588, 17.813], [6.497, 0.798, 19.514], [6.64, 8.642, 21.797], [2.686, 4.806, 17.661], [1.391, 2.28, 22.091], [1.316, 7.326, 19.956], [1.39, 8.971, 23.612], [8.39, 0.913, 23.566], [4.812, 8.604, 18.272], [10.275, 0.834, 19.537], [10.14, 10.117, 23.19], [3.143, 3.392, 21.805], [10.142, 3.392, 21.803], [8.389, 8.972, 23.609], [4.895, 3.722, 23.616], [3.061, 7.453, 18.056], [9.527, 9.756, 18.731], [4.903, 7.216, 19.909], [6.72, 4.239, 17.867], [4.888, 0.913, 23.561], [10.142, 8.642, 21.8], [3.142, 8.643, 21.799], [0.977, 2.177, 14.646], [8.391, 7.53, 22.084], [3.063, 5.943, 19.416], [6.776, 9.608, 18.319], [4.891, 7.531, 22.085], [3.143, 4.866, 23.192], [1.448, 2.142, 19.953], [1.392, 6.162, 23.56], [10.329, 7.753, 14.608], [6.501, 5.647, 19.436], [10.245, 7.274, 17.939], [1.311, 4.784, 19.801], [1.441, 8.671, 18.28], [2.248, 5.957, 13.617], [8.392, 3.723, 23.616], [8.411, 1.889, 19.988], [10.139, 6.114, 21.604], [2.922, 2.212, 17.825], [8.392, 2.28, 22.091], [4.941, 2.033, 19.884], [1.391, 3.72, 23.619], [3.134, 0.864, 21.605], [4.693, 4.75, 19.205], [3.142, 6.115, 21.605], [10.137, 0.864, 21.606], [3.226, 0.832, 19.384], [4.891, 8.971, 23.613], [6.639, 0.865, 21.605], [8.388, 3.235, 18.328], [7.187, 1.648, 17.841], [1.389, 0.912, 23.564], [6.643, 6.114, 21.602], [6.644, 3.393, 21.802], [3.14, 10.118, 23.19], [6.76, 8.149, 14.027], [6.468, 0.327, 16.168], [5.803, 3.631, 14.165], [6.371, 6.944, 15.761], [4.82, 10.049, 19.736], [4.546, 3.828, 17.086], [9.931, 6.082, 15.99], [5.122, 2.159, 16.022], [2.865, 1.288, 15.757], [8.209, 8.021, 16.134], [2.652, 2.856, 12.284], [2.349, 8.517, 14.638], [3.197, 3.59, 15.228], [1.922, 3.946, 13.835], [4.287, 7.613, 13.402], [9.723, 1.514, 14.01], [0.125, 10.108, 14.096], [5.285, 5.254, 15.852], [0.864, 9.433, 16.516], [8.255, 0.237, 14.823]]}, "run_times": ["melt and quench of 2 cells with the learned potential PET-MAD, 64 runs (164 atoms): 1,963 to 5,732 s each on 4 vCPUs (AMD EPYC, Intel Xeon).", "r²SCAN relaxation, 127 runs (164 atoms): 104 to 916 s each on 16 vCPUs (AMD EPYC, Intel Xeon).", "HSE06 single point, 4 runs (164 atoms): 477 to 692 s each on 16 vCPUs (AMD EPYC, Intel Xeon)."]}